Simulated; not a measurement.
{"formula": "ScNi2", "space_group": "Fd-3m", "property": "relaxed structure and ground state", "method": {"name": "B3LYP", "program": "dft", "in_general": "The crystal is relaxed with density functional theory in a plane-wave PAW code, using B3LYP, a hybrid functional that was fitted to molecules, with a fifth of exact exchange, with spin. DFT starts from a learned potential's guess (PET-MAD or PET-OMat) where that lies near the starting structure, and from the starting structure too where the guess goes far. A few collinear magnetic orders are tried wherever a moment survives, and the relaxation keeps the starting symmetry unless such an order lowers it. All this is at 0 K, for perfectly ordered crystals, without zero-point energy, spin–orbit coupling, a Hubbard U or long-range dispersion forces. Here r²SCAN relaxes each crystal first and searches its magnetic orders. B3LYP then relaxes it again on a coarser k-mesh, and its energy is corrected to the usual mesh by the change that r²SCAN shows between the two. In HSE06, where we tested it, that leaves an error of about 2 meV per atom in an insulator, and up to 20 in a metal. Where both functionals give a crystal no moments and a gap of over 0.15 eV, and r²SCAN shows that the coarser mesh displaces its structure, that is corrected in the same way.", "caveats": ["Elemental Ni's magnetic order and energy are in doubt, since its d orbitals have several states. In our tests in HSE06, a ferromagnet of lower symmetry lay 0.05 eV per atom below the cubic one that was compared."]}, "notes": ["B3LYP began from r²SCAN's result, and ran on a coarser k-mesh. Its energy is corrected to the usual mesh by the change that r²SCAN shows between the two, which in a metal leaves it uncertain by 5 to 20 meV per atom.", "Elemental Ni's magnetic order and energy are in doubt, since its d orbitals have several states. In our tests in HSE06, a ferromagnet of lower symmetry lay 0.05 eV per atom below the cubic one that was compared."], "values": {"volume_Å3_per_atom": 13.83, "density_g_per_cm3": 6.5, "formation_energy_eV_per_atom": -0.516, "band_gap_eV": 0.0, "magnetic_order": "none"}, "structure": {"origin_choice": 2, "cell": {"a": 6.924}, "sites": [["Sc", "8a", 0.125, 0.125, 0.125], ["Ni", "16d", 0.5, 0.5, 0.5]], "relaxed_in": "B3LYP", "starting_structure": "a measured one from the Crystallography Open Database", "before_relaxation": {"space_group": "Fd-3m", "origin_choice": 2, "cell": {"a": 6.906}, "sites": [["Sc", "8a", 0.125, 0.125, 0.125], ["Ni", "16d", 0.5, 0.5, 0.5]]}}, "measured": ["Measured at an unlisted temperature: a = 6.906 Å (Izvestiya Akademii Nauk SSSR, Metally, page 203, 1984; COD 1522484). The relaxed volume is 0.8% larger."], "notes_on_the_results": {"notes": ["Relaxed ScNi₂: space group Fd-3m, 6 atoms in the primitive cell, 13.83 Å³ per atom, 6.50 g/cm³", "Neighbours: Sc has 12 Ni at 2.87 Å and 4 Sc at 3.00 Å. Ni has 6 Ni at 2.45 Å and 6 Sc at 2.87 Å [icosahedron].", "Formation energy: −0.516 eV per atom, from hcp Sc (space group P6_3/mmc, ferromagnetic in the lowest state that our search found in B3LYP, unlike the real metal) and ferromagnetic fcc Ni (space group Fm-3m).", "Magnetism: no moments. No lower state with moments came from a search in r²SCAN, or from a start with high spins in B3LYP.", "r²SCAN had relaxed the crystal to 13.38 Å³ per atom.", "Band gap (B3LYP): none, so it is a metal."]}, "run_times": {"this_calculation": ["r²SCAN single point, 7 runs (6 atoms): from 3 s (5×5×5 k-mesh) to 5 s (10×10×10 k-mesh) on 4 vCPUs (AMD EPYC), summing to 30 s.", "r²SCAN relaxation, 2 runs (6 atoms, 8×8×8 k-mesh, spin-polarised, 4 steps): 9 to 10 s each on 4 vCPUs (AMD EPYC).", "B3LYP single point, 3 runs (6 atoms, 5×5×5 k-mesh): from 16 s to 73 s (spin-polarised) on 16 vCPUs, summing to 2.6 min.", "B3LYP relaxation (6 atoms, 5×5×5 k-mesh, 4 steps): 31 s on 16 vCPUs (AMD EPYC).", "Together these used 53 vCPU-minutes."]}}